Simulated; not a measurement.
{"material": "amorphous SiO₂/largely crystalline HfO₂ with an oxide layer of 50% Sn and 50% Sr", "family": "dipole layers between amorphous silica and largely crystalline hafnia", "design": {"dopant": "Sr", "codopant": "Sn", "share": 50}, "added_cations_1e14_per_cm2": {"Sn": 3.63, "Sr": 3.63}, "method": "Learned potentials made this structure. NEP89 quenched the two films, and PET-MAD relaxed them, and then, with every mass set to 25 u, melted the middle of the stack at 5000 K, held it at 3200 K for 4.5 ps, cooled it to 1400 K in 9 ps and then to 100 K, and relaxed it. r²SCAN at 500 eV (PAW, Γ point, dipole correction) then relaxed it for up to 12 steps, towards 0.12 eV/Å. Atoms tagged 0 stayed where the potentials put them, and those tagged 2 moved as one body. The undoped stacks' and crystalline oxides' values were calculated beforehand in the DFT code, with the same PAW files. A threshold shift is the vacuum step of a blank, which is the same stack with a layer of HfO₂, less this stack's.", "check_against_measurements": "This method missed its check: for six elements, differences between mean shifts were 0.32 V off, where 0.25 was allowed and predicting no change gives 0.44. That supports a large change's direction, and not its size. The other quantities are unchecked. No measured shift was compared for Sn. Measured with Sr alone, in other stacks: the most negative of five caps of unknown dose (Kirsch et al., Applied Physics Letters, 2008), whose shifts were 0.25 to 0.6 V in size (Sivasubramani et al., VLSI Symposium 2007).", "limits": "There is no silicon channel, gate metal or fixed charge, and the layer was put at the interface by hand. The potentials have no explicit long-range electrostatics. PET-MAD's energies favour large dipoles more than r²SCAN's do, so it probably exaggerates differences between layers. The slab's free faces can set its gap. The melt's height is fixed by an assumed volume for each oxide, which the added thickness mostly repeats.", "note": "This is one small glass. Its step scatters from glass to glass by 0.6 to 1.2 V, depending on the layer, so only the mean of many is a prediction. A state's shares are as the DFT code divides it among the atoms, and another division would give other shares.", "zero_of_the_shifts": "The blank only adds HfO₂ to HfO₂, which should shift nothing, yet its vacuum step lies 0.26 ± 0.05 V from that of the stack with no layer, for an unknown cause. So the zero of these shifts is unsure by about that much, and those from the blank were mostly more negative than the measured ones.", "threshold_shift_of_all_cells_V": {"mean": -0.624, "standard_error": 0.077, "cells": 123, "mean_from_the_stack_with_no_layer": -0.378}, "r2SCAN": {"vacuum_step_hafnia_less_silica_eV": -0.801, "slab_gap_eV": 3.311, "highest_filled_state_shares": {"O": 0.95, "Si": 0.02, "Hf": 0.02, "Sn": 0.01, "Sr": 0.02}, "lowest_empty_state_shares": {"O": 0.6, "Si": 0.03, "Hf": 0.05, "Sn": 0.32, "Sr": 0.02}, "threshold_shift_V": -0.743, "largest_force_left_eV_per_angstrom": 0.053, "dopants": {"Sn": {"effective_coordination_number": 5.16, "oxygen_bond_angstrom": 2.052, "share_of_its_oxygens_on_Si": 0.33, "share_of_its_oxygens_on_Hf": 0.78}, "Sr": {"effective_coordination_number": 5.52, "oxygen_bond_angstrom": 2.523, "share_of_its_oxygens_on_Si": 0.72, "share_of_its_oxygens_on_Hf": 0.39}}, "Si_O_Si_bridges": 40, "oxygens_on_one_Si": 16, "O_O_bonds": 0}, "structure_from_the_learned_potentials": {"cell_angstrom": [10.5, 10.5, 29.0], "elements": "O Si Si Si O O O Si O O O O O O O Si O O Si Si O O Si O O Si O O Si O Si O Si O Si O O O Si O O O O O Si Si O O O Si O O O O Si O O Si O O O O O Si O Si O Si Si Si O O O O O Hf O Hf O O Hf Hf Hf Hf Hf O O O Hf O O O O Hf O Hf O O O O O O O O O O O O O Hf O Hf Hf O Hf Hf O O O O Hf Hf O O O Hf O O Hf O Hf Hf Hf O O O Hf O O O O Hf O O O Sn O O Sr Sn Sn Sr Sn O O O O O Sr O O O Sr O", "tags": "11101010011010101100010010001110100001111110111101101010100001010011101011112111111121212122222122121222122212212221111121112221112222112212212111111111111111111111", "positions_angstrom": [[10.081, 8.532, 10.459], [6.437, 9.608, 10.385], [1.098, 5.279, 10.893], [6.634, 8.382, 7.419], [5.465, 1.662, 12.868], [3.826, 2.789, 8.734], [7.882, 10.037, 10.933], [9.465, 2.589, 8.187], [0.504, 2.255, 7.723], [6.913, 7.07, 13.572], [1.572, 6.793, 10.324], [0.215, 10.23, 7.68], [5.201, 4.285, 13.716], [9.564, 5.928, 5.999], [5.124, 7.108, 16.323], [0.152, 10.073, 6.045], [0.374, 2.691, 12.064], [6.492, 3.583, 11.382], [8.408, 1.641, 5.75], [4.251, 2.934, 7.194], [5.741, 6.997, 7.421], [1.204, 5.082, 12.49], [5.97, 5.375, 7.342], [7.142, 5.053, 6.278], [6.502, 6.156, 11.095], [5.689, 0.572, 6.012], [8.088, 7.968, 6.876], [10.138, 7.206, 8.31], [0.029, 1.619, 10.896], [1.505, 10.115, 15.083], [6.013, 4.806, 10.39], [8.391, 1.663, 7.385], [3.417, 3.506, 10.108], [6.766, 9.087, 8.861], [2.854, 0.858, 6.058], [1.548, 0.157, 5.386], [4.211, 0.313, 5.342], [1.244, 1.03, 9.918], [10.477, 7.113, 9.852], [5.427, 1.61, 16.006], [1.894, 4.105, 10.112], [5.811, 8.541, 11.43], [3.642, 2.353, 11.196], [4.683, 4.481, 6.895], [9.258, 9.45, 11.539], [4.486, 1.042, 11.681], [4.388, 6.887, 12.729], [9.465, 2.256, 9.804], [3.076, 2.492, 6.133], [6.091, 3.204, 12.958], [2.239, 3.276, 14.023], [6.43, 4.784, 8.778], [10.044, 5.624, 10.437], [9.149, 4.119, 7.79], [5.899, 7.115, 12.29], [2.651, 0.53, 7.668], [5.376, 0.357, 10.472], [9.586, 7.378, 6.776], [9.504, 0.503, 5.351], [8.792, 3.213, 5.351], [6.974, 1.133, 5.161], [4.376, 4.778, 10.366], [6.045, 9.573, 6.506], [5.767, 8.618, 16.52], [5.433, 1.809, 7.049], [8.686, 4.574, 6.296], [10.113, 0.309, 11.741], [1.202, 8.481, 15.066], [0.88, 3.651, 13.307], [1.196, 0.878, 8.302], [7.353, 2.891, 13.99], [10.424, 8.464, 5.879], [8.487, 2.745, 20.195], [3.198, 7.482, 18.484], [1.443, 2.622, 20.193], [8.481, 6.696, 18.15], [10.195, 1.292, 22.024], [3.224, 3.772, 19.735], [5.135, 7.89, 20.148], [8.651, 0.052, 14.496], [4.783, 0.945, 17.958], [10.202, 4.188, 19.735], [10.179, 9.211, 19.695], [6.724, 9.436, 19.734], [6.695, 5.071, 23.412], [8.698, 1.706, 16.428], [4.946, 9.023, 23.777], [4.999, 2.724, 20.205], [4.946, 7.655, 22.306], [1.551, 5.102, 19.475], [3.19, 3.82, 21.826], [6.694, 6.539, 22.018], [10.198, 3.82, 21.829], [10.194, 5.069, 23.415], [3.193, 1.291, 22.021], [8.399, 1.533, 18.524], [4.942, 3.774, 23.777], [1.447, 9.02, 23.778], [8.513, 5.266, 19.756], [10.194, 6.539, 22.022], [10.223, 7.815, 18.197], [1.447, 3.773, 23.789], [1.444, 0.962, 23.839], [8.444, 0.966, 23.838], [10.271, 3.936, 14.507], [8.441, 6.218, 23.836], [6.702, 3.818, 21.829], [4.946, 0.964, 23.831], [4.693, 5.108, 19.483], [4.945, 2.405, 22.305], [6.702, 9.068, 21.823], [1.424, 1.348, 18.535], [1.444, 7.654, 22.303], [1.444, 6.216, 23.836], [8.445, 7.656, 22.304], [1.393, 6.611, 17.948], [4.834, 10.365, 19.749], [1.371, 7.914, 20.171], [10.254, 2.82, 18.247], [10.094, 8.697, 15.459], [10.195, 10.316, 23.409], [3.066, 9.186, 19.688], [1.09, 1.854, 16.334], [6.905, 2.895, 18.15], [3.196, 6.54, 22.022], [6.697, 10.32, 23.408], [10.197, 9.069, 21.822], [8.341, 7.945, 19.999], [6.668, 4.085, 19.644], [10.022, 5.294, 17.656], [1.444, 2.407, 22.313], [8.447, 2.409, 22.31], [3.194, 10.316, 23.408], [8.45, 3.774, 23.787], [2.858, 0.018, 18.112], [6.772, 0.349, 18.198], [3.194, 5.068, 23.413], [6.698, 1.29, 22.018], [6.644, 8.257, 17.954], [4.946, 6.216, 23.839], [8.448, 9.023, 23.779], [8.261, 8.302, 14.583], [3.194, 9.068, 21.821], [1.823, 7.631, 16.278], [6.665, 9.302, 15.363], [7.177, 1.25, 15.171], [1.959, 5.002, 16.698], [8.213, 6.93, 16.11], [3.278, 1.247, 14.669], [0.428, 3.786, 16.412], [10.225, 0.326, 15.847], [3.128, 5.747, 14.436], [5.06, 6.755, 18.441], [8.53, 10.497, 19.945], [1.319, 10.426, 20.003], [6.688, 5.588, 18.079], [3.225, 2.483, 18.185], [3.502, 0.075, 12.453], [6.787, 5.13, 15.386], [10.206, 0.126, 17.946], [9.092, 8.501, 12.787], [4.676, 9.699, 16.89], [2.832, 8.43, 11.825], [1.636, 7.769, 13.719]]}, "structure_after_r2SCAN": {"cell_angstrom": [10.5, 10.5, 29.0], "elements": "O Si Si Si O O O Si O O O O O O O Si O O Si Si O O Si O O Si O O Si O Si O Si O Si O O O Si O O O O O Si Si O O O Si O O O O Si O O Si O O O O O Si O Si O Si Si Si O O O O O Hf O Hf O O Hf Hf Hf Hf Hf O O O Hf O O O O Hf O Hf O O O O O O O O O O O O O Hf O Hf Hf O Hf Hf O O O O Hf Hf O O O Hf O O Hf O Hf Hf Hf O O O Hf O O O O Hf O O O Sn O O Sr Sn Sn Sr Sn O O O O O Sr O O O Sr O", "tags": "11101010011010101100010010001110100001111110111101101010100001010011101011112111111121212122222122121222122212212221111121112221112222112212212111111111111111111111", "positions_angstrom": [[10.35, 8.689, 10.359], [6.57, 9.715, 10.345], [1.184, 5.346, 10.804], [6.634, 8.382, 7.419], [5.571, 1.698, 12.773], [3.826, 2.789, 8.734], [8.065, 10.176, 10.711], [9.465, 2.589, 8.187], [0.504, 2.255, 7.723], [6.984, 7.016, 13.452], [1.693, 6.809, 10.152], [0.215, 10.23, 7.68], [5.297, 4.327, 13.603], [9.564, 5.928, 5.999], [5.232, 7.176, 16.028], [0.152, 10.073, 6.045], [0.454, 2.773, 12.007], [6.545, 3.643, 11.283], [8.408, 1.641, 5.75], [4.251, 2.934, 7.194], [5.741, 6.997, 7.421], [1.373, 5.155, 12.387], [5.97, 5.375, 7.342], [7.142, 5.053, 6.278], [6.5, 6.259, 10.953], [5.689, 0.572, 6.012], [8.088, 7.968, 6.876], [10.138, 7.206, 8.31], [0.081, 1.672, 10.882], [1.604, 10.133, 14.823], [6.005, 4.868, 10.354], [8.391, 1.663, 7.385], [3.429, 3.535, 10.089], [6.766, 9.087, 8.861], [2.854, 0.858, 6.058], [1.548, 0.157, 5.386], [4.211, 0.313, 5.342], [1.28, 1.052, 9.907], [10.588, 7.202, 9.818], [5.554, 1.678, 15.772], [1.901, 4.116, 10.031], [6.06, 8.696, 11.478], [3.685, 2.398, 11.188], [4.683, 4.481, 6.895], [9.382, 9.53, 11.397], [4.568, 1.088, 11.61], [4.448, 7.028, 12.553], [9.49, 2.281, 9.806], [3.076, 2.492, 6.133], [6.182, 3.247, 12.847], [2.282, 3.393, 14.007], [6.43, 4.784, 8.778], [10.119, 5.761, 10.481], [9.149, 4.119, 7.79], [5.982, 7.203, 12.192], [2.651, 0.53, 7.668], [5.473, 0.434, 10.397], [9.586, 7.378, 6.776], [9.504, 0.503, 5.351], [8.792, 3.213, 5.351], [6.974, 1.133, 5.161], [4.368, 4.821, 10.349], [6.045, 9.573, 6.506], [5.864, 8.688, 16.227], [5.433, 1.809, 7.049], [8.686, 4.574, 6.296], [10.206, 0.374, 11.764], [1.276, 8.506, 14.778], [0.964, 3.766, 13.21], [1.196, 0.878, 8.302], [7.483, 2.926, 13.804], [10.424, 8.464, 5.879], [8.623, 2.791, 19.848], [3.347, 7.571, 18.138], [1.581, 2.658, 19.835], [8.634, 6.755, 17.868], [10.334, 1.321, 21.662], [3.332, 3.836, 19.367], [5.281, 7.926, 19.808], [8.732, 0.064, 14.174], [4.903, 1.05, 17.704], [10.331, 4.242, 19.411], [10.303, 9.282, 19.355], [6.863, 9.503, 19.404], [6.834, 5.1, 23.05], [8.806, 1.682, 16.108], [5.086, 9.052, 23.415], [5.138, 2.731, 19.785], [5.086, 7.684, 21.944], [1.676, 5.166, 19.228], [3.33, 3.85, 21.465], [6.834, 6.568, 21.656], [10.338, 3.849, 21.468], [10.334, 5.098, 23.053], [3.332, 1.32, 21.659], [8.546, 1.587, 18.19], [5.082, 3.803, 23.415], [1.587, 9.049, 23.416], [8.645, 5.316, 19.446], [10.333, 6.568, 21.66], [10.343, 7.905, 17.86], [1.586, 3.802, 23.427], [1.584, 0.991, 23.477], [8.584, 0.995, 23.476], [10.322, 4.09, 14.356], [8.581, 6.247, 23.474], [6.841, 3.847, 21.467], [5.085, 0.993, 23.469], [4.813, 5.149, 19.116], [5.085, 2.434, 21.944], [6.842, 9.097, 21.461], [1.547, 1.387, 18.196], [1.584, 7.683, 21.942], [1.583, 6.245, 23.474], [8.585, 7.686, 21.942], [1.52, 6.705, 17.72], [4.962, 10.397, 19.444], [1.504, 7.938, 19.783], [10.392, 2.893, 17.903], [10.176, 8.746, 15.176], [10.334, 10.346, 23.048], [3.206, 9.254, 19.344], [1.192, 1.876, 16.025], [7.141, 3.038, 17.747], [3.336, 6.569, 21.66], [6.837, 10.349, 23.046], [10.336, 9.098, 21.46], [8.476, 7.997, 19.668], [6.806, 4.137, 19.288], [10.203, 5.376, 17.388], [1.584, 2.436, 21.951], [8.586, 2.438, 21.949], [3.334, 10.345, 23.046], [8.59, 3.803, 23.426], [2.995, 0.093, 17.79], [6.888, 0.464, 17.924], [3.333, 5.098, 23.051], [6.838, 1.32, 21.657], [6.783, 8.34, 17.626], [5.086, 6.245, 23.477], [8.588, 9.052, 23.418], [8.339, 8.306, 14.336], [3.334, 9.097, 21.46], [1.904, 7.61, 15.954], [6.753, 9.362, 15.052], [7.257, 1.23, 14.893], [2.193, 5.037, 16.559], [8.357, 6.949, 15.846], [3.351, 1.308, 14.556], [0.665, 3.861, 16.16], [10.318, 0.36, 15.525], [3.289, 5.865, 14.298], [5.188, 6.818, 18.117], [8.668, 10.551, 19.618], [1.455, 10.466, 19.672], [6.821, 5.676, 17.792], [3.324, 2.557, 17.807], [3.604, 0.103, 12.373], [6.983, 5.063, 15.246], [10.325, 0.176, 17.625], [9.08, 8.448, 12.5], [4.812, 9.786, 16.619], [2.9, 8.528, 11.587], [1.664, 7.828, 13.404]]}, "run_times": ["melt and quench of 2 cells with the learned potential PET-MAD, 64 runs (164 atoms): 2,154 to 6,388 s each on 4 vCPUs (AMD EPYC, Intel Xeon).", "r²SCAN relaxation, 127 runs (164 atoms): 113 to 1,072 s each on 16 vCPUs (AMD EPYC, Intel Xeon).", "HSE06 single point, 3 runs (164 atoms): 432 to 1,224 s each on 16 vCPUs (AMD EPYC, Intel Xeon)."]}